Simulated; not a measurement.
{"formula": "MnSe", "space_group": "Amm2", "property": "Bader charges", "method": {"name": "r²SCAN, with Bader's analysis of the density", "program": "our DFT code", "known_error": "In our tests on over 100 crystals, our DFT code's and VASP's mean charges of an element differed by 0.01 e in the median, and by about 0.3 e at most, in perchlorates, where our DFT code's match a calculation with all the electrons."}, "notes": ["Sites are numbered by element in the order of the structure's list, and are given only where an element's atoms differ by 0.05 e or more.", "A Bader charge is not an oxidation state: in a salt it's usually smaller, and in an alloy it also counts how the atoms share the space.", "Our own script averages the atoms' charges, and gives any maximum of the density on a bond between two like atoms of a non-metal or metalloid to those atoms.", "The remaining notes are on the crystal's structure and ground state.", "The competing phase MnSe in space group F-43m has its ions in tetrahedra, and isn't the usual form, which is rock salt.", "r²SCAN can choose the wrong magnetic order, or give one to a crystal that really has none."], "caution": "The crystal's structure or ground state is in some doubt; see the notes after the results.", "structure": {"cell": {"a": 3.775, "b": 11.576, "c": 6.54}, "sites": [["Mn", "2a", 0, 0, 0], ["Mn", "4e", 0.5, 0.2047, 0.0919], ["Se", "2b", 0.5, 0, 0.2523], ["Se", "4d", 0, 0.1849, 0.8098]], "relaxed_in": "r²SCAN", "starting_structure": "a calculated one from the Alexandria database"}, "values": {"mean_charges_e": {"Mn": 1.1, "Se": -1.1}, "charges_of_unlike_sites_e": {"Mn1": 1.04, "Mn2": 1.12, "Se1": -1.04, "Se2": -1.13}, "mean_basin_volumes_Å3": {"Mn": 13.7, "Se": 33.9}}, "ground_state": {"method": "r²SCAN", "program": "our DFT code", "energy_above_hull_meV_per_atom": 114, "magnetic_order": "antiferromagnetic"}, "notes_on_the_results": {"notes": ["The remaining notes are on the crystal's structure and ground state.", "The crystal lies 114 meV per atom above another structure of this formula, a measured one (COD 1010117) in space group F-43m.", "Another structure of this formula, a measured one (COD 1541251) in space group Fm-3m, lies 74 meV per atom below the crystal.", "Without a U, the gap in r²SCAN of a compound with moments on an open d shell can be several times too narrow."]}, "run_times": {"this_property": ["Our DFT code, r²SCAN single point with Bader charges (12 atoms, 144 k-points, spin-polarised): 32 s on 16 vCPUs (Intel Xeon)."]}}